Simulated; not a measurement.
{"formula": "La3SbS6", "space_group": "Cmc2_1", "property": "point defect", "of": {"defect": "Sn on Sb's site"}, "method": {"name": "DD-RSH-CAM supercell at one k-point, with the atoms held where r²SCAN+rVV10 left them after a search in PBEsol, and corrected for its size", "program": "VASP 6.6.1, with our DFT code for the band gap and the permittivities, and pydefect 0.10.1 for the correction", "known_error": "Seventeen donors' levels were 0.19 eV from measured ones on average, but the six deeper than 0.1 eV were 0.4 off and the worst 1.7."}, "notes": ["Charges from +1 to −1 were calculated, in a supercell of 60 atoms whose images lie 11.3 Å apart. There, at one mean-value k-point, away from Γ, VASP relaxed nine defect structures with PBEsol, and then, with r²SCAN+rVV10, the best at each charge that the defect held. A relaxation stops, often at its first step in the second functional, once it is predicted to gain under 4 meV more in the first or 8 meV in the second, and that gain is counted. One that runs out of steps may have up to 50 meV left. The size correction (after Kumagai and Oba) uses a static permittivity of 14 to 35 by axis.", "VASP then ran DD-RSH-CAM on four of the defect's structures and on the perfect cell, with the atoms held. Those are the states that were stable in r²SCAN or might become so, and the hybrid hasn't tested any other charge. The valence-band top is the perfect cell's highest level, moved by r²SCAN's step from its k-point to the true top, and the gap of 2.2 eV is DD-RSH-CAM's by our DFT code. These values leave out spin–orbit coupling, which narrows the ground state's gap by 0.02 eV. DD-RSH-CAM's share of exact exchange falls from 100% at short range to 14% at long range, which is the inverse of the crystal's electronic permittivity, and is half way between at 0.4 Å.", "Only the nearest neighbours are listed, so longer bonds may be left out.", "The remaining notes are on the crystal's structure and ground state.", "The gap in r²SCAN+rVV10 is typically 20 to 30% too narrow, by our tests."], "caution": "Some of these results are doubtful; see the notes after them.", "structure": {"cell": {"a": 11.065, "b": 13.846, "c": 7.078}, "sites": [["La", "4a", 0, 0.0998, 0], ["La", "8b", 0.186, 0.3979, 0.0814], ["Sb", "4a", 0, 0.326, 0.6091], ["S", "4a", 0, 0.2699, 0.2306], ["S", "4a", 0, 0.4849, 0.8358], ["S", "8b", 0.162, 0.2412, 0.7846], ["S", "8b", 0.1638, 0.024, 0.2892]], "relaxed_in": "r²SCAN+rVV10", "starting_structure": "a calculated one from the Alexandria database"}, "values": {"host_band_gap_eV": 2.18, "stable_charges": [1, -1], "transition_levels": [{"charges": "+1/-1", "above_valence_band_eV": 1.15, "below_conduction_band_eV": 1.03}]}, "ground_state": {"method": "r²SCAN+rVV10", "program": "our DFT code", "energy_above_hull_meV_per_atom": 49, "magnetic_order": "none"}, "notes_on_the_results": {"notes": ["As the Fermi level rises through the gap, the defect's charge goes from +1 to −1. (+1/−1) lies 1.15 eV above the valence-band top and 1.03 eV below the conduction-band bottom. It takes more than one electron at once (negative U), and there the charge 0 lies 0.20 eV higher.", "Counting from the valence-band top, the study from r²SCAN+rVV10's energies, in HSE06's gap of 2.0 eV, has (+1/0) unsettled at 0.62 eV; (0/−1) at 1.01 eV. That puts (0/−1) 0.97 eV below HSE06's conduction-band bottom. That study's energy at a charge of 0 isn't plain r²SCAN's, whose self-interaction tends to spread a carrier. The trapped hole's energy is taken from its orbital, as calculated in the same structure without that carrier.", "At a charge of −1, it has 4 S at 2.57 to 2.87 Å, where Sb had 4 S at 2.48 to 2.79 Å. At a charge of +1, it has 4 S at 2.39 to 2.46 Å, where Sb had 4 S at 2.48 to 2.79 Å, and lies 0.5 Å off the site.", "With self-interaction taken out, the study in r²SCAN traps a hole 1.01 eV from the valence-band top, at a charge of 0. Methods can differ by half an eV or more on such a carrier, even on one structure.", "Much of the conduction-band bottom lies on La, whose 4f levels r²SCAN+rVV10 misplaces, so the defect's levels are less sure than usual."]}, "run_times": {"this_property": ["Our DFT code, r²SCAN DFPT permittivity and Born charges with their ground state (20 atoms, 32 k-points, further k-points of its own for the field's response): 2.0 min on 4 vCPUs (Intel Xeon Platinum 8488C).", "Our DFT code, RPA@r²SCAN dielectric matrix at one q-point with its ground state (20 atoms, 2 k-points, 2,262 empty bands, 100 eV screening cutoff): 93 s on 16 vCPUs (AMD EPYC).", "Our DFT code, DD-RSH-CAM single point (20 atoms, 16 k-points): 1.9 min on 16 vCPUs (AMD EPYC).", "Our DFT code, DD-RSH-CAM's screened stand-in single point with band energies (20 atoms, 16 k-points, bands at 4 k-points): 4.3 min on 16 vCPUs (Intel Xeon).", "Our DFT code, r²SCAN single point (20 atoms, 16 k-points): 22 s on 4 vCPUs (AMD EPYC).", "Our DFT code, r²SCAN single point (20 atoms, 90 k-points): 33 s on 16 vCPUs (Intel Xeon).", "Our DFT code, r²SCAN single point with band energies, 2 runs (20 atoms, 16 k-points): 20 s (bands at 40 k-points) and 33 s (bands at 48 k-points) on 16 vCPUs (AMD EPYC).", "Our DFT code, HSE06 single point with band energies (20 atoms, 16 k-points, bands at 4 k-points): 3.6 min on 16 vCPUs (AMD EPYC).", "Our DFT code, r²SCAN single point with band energies (20 atoms, 36 k-points, bands at 4 k-points): 49 s on 4 vCPUs (Intel Xeon).", "Our DFT code, r²SCAN DFPT Γ-point phonons, permittivity and Born charges with their ground state (20 atoms, 32 k-points, further k-points of its own for the field's response): 68 s on 16 vCPUs (AMD EPYC).", "pydefect, finite-size charge corrections, 17 runs: 2 to 3 s each on 4 vCPUs (AMD EPYC), summing to 37 s.", "Its runs, timed or not, include those on the perfect crystal, and the semilocal search for the defect's structures."]}}